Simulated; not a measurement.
{"formula": "Fe3O4", "space_group": "Imma", "property": "effective masses", "method": {"name": "r²SCAN+U without spin–orbit coupling or phonons, as the bare bands' conductivity masses, averaged over each edge's carriers at 300 K", "program": "The DFT code and BoltzTraP2 26.3.1", "known_error": "We have no test on magnets, whose masses depend strongly on the functional and the U."}, "notes": ["A carrier's mass is the harmonic mean over directions.", "The distance to the next band is the least at one k-point, among the states within 0.1 eV of the edge.", "A density-of-states mass is that of one band with both spins which would hold as many carriers.", "The moments are held in their order, which a real crystal may have lost at 300 K. Another order, even of nearly the same energy, can halve or double a heavy mass.", "These masses can depend strongly on the U, and with the same U two codes differed by a quarter in one of our tests. Real carriers in such a crystal may hop as small polarons, which are left out.", "Coordinates of k are in the reciprocal axes of the conventional cell.", "The remaining notes are on the crystal's structure and ground state.", "In our tests on oxides, the gap in r²SCAN with a U missed measured ones by 0.5 eV on average, and was about as often too wide as too narrow.", "r²SCAN+U can choose the wrong magnetic order, or give one to a crystal that really has none."], "caution": "Some of these results are doubtful; see the notes after them.", "structure": {"cell": {"a": 5.914, "b": 5.979, "c": 8.506}, "sites": [["Fe", "4a", 0, 0, 0], ["Fe", "4c", 0.25, 0.25, 0.25], ["Fe", "4e", 0, 0.25, 0.6309], ["O", "8h", 0, 0.0041, 0.2382], ["O", "8i", 0.2358, 0.25, 0.9982]], "relaxed_in": "r²SCAN+U (U = 2.5 eV on Fe)", "starting_structure": "a calculated one from the Materials Project"}, "values": {"electron_mass_mₑ": 2.2, "electron_masses_by_direction_mₑ": {"along b": 1.1, "along a": 3.0, "along c": 7.7}, "electron_density_of_states_mass_mₑ": 1.6, "effective_density_of_conduction_states_at_300_K_per_cm3": 4.9e+19, "conduction_bottom_at": "Γ", "distance_to_the_next_conduction_band_of_its_spin_eV": 0.17, "distance_to_the_conduction_bottom_of_the_other_spin_eV": 0.77, "hole_mass_mₑ": 2.9, "hole_masses_by_direction_mₑ": {"along c": 1.5, "along b": 4.3, "along a": 7.6}, "hole_density_of_states_mass_mₑ": 2.6, "effective_density_of_valence_states_at_300_K_per_cm3": 1e+20, "valence_top_at": "zone-boundary point k = (0, 0, 1)", "distance_to_the_next_valence_band_of_its_spin_eV": 0.0, "distance_to_the_valence_top_of_the_other_spin_eV": 0.94}, "ground_state": {"method": "r²SCAN+U", "program": "dft", "energy_above_hull_meV_per_atom": 0, "magnetic_order": "ferrimagnetic"}, "notes_on_the_results": {"notes": ["The gap of these bands, 0.46 eV, is well under HSE06's, 0.84, but HSE06 can overstate the gaps of such compounds, so either may be the nearer.", "The real crystal may be a metal, without these band edges."]}, "run_times": {"this_property": ["r²SCAN+U single point with band energies, 5 runs (14 atoms, 245 k-points, spin-polarised): from 21 s (bands at 64 k-points) to 66 s (bands at 320 k-points) on 16 vCPUs, summing to 3.9 min.", "BoltzTraP2, band interpolation and Boltzmann transport (14 atoms, 4 bands, 567 irreducible k-points): 7 s on 4 vCPUs (AMD EPYC).", "Together these used 62 vCPU-minutes."]}}